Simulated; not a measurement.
{"material": "amorphous SiO₂/largely crystalline HfO₂ with an oxide layer of 50% Lu and 50% Nd", "family": "dipole layers between amorphous silica and largely crystalline hafnia", "design": {"dopant": "Lu", "codopant": "Nd", "share": 50}, "added_cations_1e14_per_cm2": {"Lu": 3.63, "Nd": 3.63}, "method": "Learned potentials made this structure. NEP89 quenched the two films, and PET-MAD relaxed them, and then, with every mass set to 25 u, melted the middle of the stack at 5000 K, held it at 3200 K for 4.5 ps, cooled it to 1400 K in 9 ps and then to 100 K, and relaxed it. r²SCAN in our DFT code at 500 eV (PAW, Γ point, dipole correction) then relaxed it for up to 12 steps, towards 0.12 eV/Å. Atoms tagged 0 stayed where the potentials put them, and those tagged 2 moved as one body. The undoped stacks' and crystalline oxides' values were calculated beforehand in our DFT code, with the same PAW files. A threshold shift is the vacuum step of a blank, which is the same stack with a layer of HfO₂, less this stack's. The learned potential is poor for open 4f shells, so it melted La in place of Nd, and only the DFT relaxation tells the two apart. There Nd is trivalent, with its 4f electrons held in the core, so their levels are left out of the gap.", "check_against_measurements": "This method missed its check: for six elements, differences between mean shifts were 0.32 V off, where 0.25 was allowed and predicting no change gives 0.44. That supports a large change's direction, and not its size. The other quantities are unchecked. No measured shift was compared for Lu. No measured shift was compared for Nd.", "limits": "There is no silicon channel, gate metal or fixed charge, and the layer was put at the interface by hand. The potentials have no explicit long-range electrostatics. PET-MAD's energies favour large dipoles more than r²SCAN's do, so it probably exaggerates differences between layers. The slab's free faces can set its gap. The melt's height is fixed by an assumed volume for each oxide, which the added thickness mostly repeats.", "note": "This is one small glass. Its step scatters from glass to glass by 0.6 to 1.2 V, depending on the layer, so only the mean of many is a prediction. A state's shares are as our DFT code divides it among the atoms, and another division would give other shares.", "caution": "Some of these results are doubtful; see the notes after them.", "zero_of_the_shifts": "The blank only adds HfO₂ to HfO₂, which should shift nothing, yet its vacuum step lies 0.26 ± 0.05 V from that of the stack with no layer, for an unknown cause. So the zero of these shifts is unsure by about that much, and those from the blank were mostly more negative than the measured ones.", "threshold_shift_of_all_cells_V": {"mean": -0.295, "standard_error": 0.064, "cells": 128, "mean_from_the_stack_with_no_layer": -0.03}, "r2SCAN": {"vacuum_step_hafnia_less_silica_eV": -0.62, "slab_gap_eV": 4.218, "highest_filled_state_shares": {"O": 0.93, "Si": 0.0, "Hf": 0.03, "Lu": 0.03, "Nd": 0.0}, "lowest_empty_state_shares": {"O": 0.57, "Si": 0.08, "Hf": 0.03, "Lu": 0.03, "Nd": 0.29}, "threshold_shift_V": -0.965, "largest_force_left_eV_per_angstrom": 0.095, "dopants": {"Lu": {"effective_coordination_number": 5.64, "oxygen_bond_angstrom": 2.226, "share_of_its_oxygens_on_Si": 0.42, "share_of_its_oxygens_on_Hf": 0.58}, "Nd": {"effective_coordination_number": 5.26, "oxygen_bond_angstrom": 2.366, "share_of_its_oxygens_on_Si": 0.65, "share_of_its_oxygens_on_Hf": 0.35}}, "Si_O_Si_bridges": 42, "oxygens_on_one_Si": 12, "O_O_bonds": 0}, "structure_from_the_learned_potentials": {"cell_angstrom": [10.5, 10.5, 29.0], "elements": "O O Si O O O O Si O O O Si O O O Si O Si Si O O O O O O O Si O Si Si O O O Si O O Si O Si O Si O O O O Si O O Si O Si O O O O Si O O Si O O Si Si O O Si Si O Si Si O O O Hf O Hf O Hf Hf Hf Hf Hf O O O O O Hf O O O O O O O Hf O Hf O Hf O Hf O O Hf O Hf O Hf O O O Hf O O O O Hf O O O O O Hf O Hf Hf O O O Hf O Hf O O O O Hf O Hf O O O O Lu O O Lu Lu O O O O O Nd Nd Nd Lu O O O O Nd O", "tags": "01110110011110011111010011011001010100000110011000001100011110110000110111122212122222121112121122212221112212111122212212121121121111112222212111111111111111111111", "positions_angstrom": [[8.967, 6.445, 8.223], [10.221, 8.924, 13.591], [1.823, 2.581, 11.653], [5.11, 6.737, 9.773], [9.405, 0.626, 8.109], [8.618, 5.628, 13.007], [9.314, 4.92, 10.388], [9.169, 3.607, 6.354], [5.308, 5.463, 5.395], [5.257, 8.417, 14.604], [9.12, 0.901, 13.196], [5.083, 0.183, 12.918], [1.58, 8.913, 11.914], [7.286, 8.563, 7.987], [1.901, 3.538, 7.636], [1.252, 8.281, 13.379], [9.482, 1.081, 10.651], [2.038, 4.329, 9.02], [8.764, 0.172, 9.508], [2.814, 9.593, 9.782], [4.008, 9.13, 7.476], [3.59, 4.785, 9.264], [6.119, 5.39, 7.828], [0.86, 5.498, 8.896], [4.03, 9.688, 12.183], [7.161, 0.48, 9.684], [3.455, 10.267, 8.471], [6.8, 5.147, 11.194], [2.666, 9.944, 11.348], [6.698, 5.622, 6.276], [3.082, 10.198, 5.314], [0.332, 2.67, 12.316], [2.336, 0.606, 7.647], [9.688, 10.339, 14.26], [7.866, 4.524, 5.929], [2.136, 7.387, 18.413], [9.377, 0.523, 6.482], [7.292, 7.122, 5.92], [1.704, 3.716, 6.033], [3.676, 7.601, 5.18], [1.979, 0.696, 6.053], [2.225, 1.011, 11.522], [5.885, 7.388, 12.175], [3.804, 6.419, 7.36], [4.608, 0.813, 8.994], [3.774, 8.37, 15.185], [5.861, 2.942, 10.004], [8.884, 2.026, 6.03], [8.414, 7.812, 8.897], [9.402, 3.874, 7.939], [4.685, 5.792, 8.551], [0.396, 0.261, 5.905], [1.709, 3.288, 10.202], [2.859, 3.396, 12.583], [2.661, 4.949, 5.47], [9.754, 5.168, 8.844], [0.123, 4.007, 5.672], [8.282, 3.146, 12.053], [9.412, 1.943, 12.015], [6.54, 10.233, 13.427], [9.244, 9.085, 9.519], [7.172, 8.71, 6.353], [8.354, 4.77, 11.678], [7.301, 6.95, 15.827], [8.358, 9.813, 5.984], [4.127, 9.036, 5.859], [3.829, 6.07, 5.777], [2.122, 2.226, 5.477], [6.317, 6.712, 10.838], [5.793, 1.366, 9.986], [5.762, 9.239, 5.687], [5.386, 1.208, 11.642], [4.431, 0.898, 14.261], [7.182, 2.852, 17.923], [1.788, 10.186, 17.63], [3.779, 9.171, 22.285], [0.278, 5.29, 23.765], [2.026, 1.334, 23.388], [5.414, 5.293, 16.078], [7.275, 3.927, 22.295], [5.64, 5.479, 19.688], [2.028, 6.586, 23.393], [9.017, 5.337, 21.813], [7.279, 7.735, 23.82], [9.015, 0.086, 21.802], [0.277, 7.732, 23.816], [3.789, 9.644, 19.909], [0.277, 3.924, 22.29], [7.222, 9.411, 20.257], [0.239, 6.362, 19.631], [3.819, 4.157, 16.394], [5.53, 8.056, 22.004], [4.658, 1.499, 18.462], [2.026, 5.336, 21.81], [9.038, 6.248, 17.705], [0.583, 6.541, 17.465], [7.275, 2.482, 23.818], [7.277, 9.173, 22.285], [9.024, 2.81, 22.001], [9.036, 5.237, 19.627], [9.026, 8.056, 22.001], [0.276, 9.172, 22.286], [7.272, 0.04, 23.759], [0.03, 3.81, 20.163], [7.44, 7.629, 17.822], [0.276, 9.627, 20.17], [9.023, 1.336, 23.387], [5.525, 2.81, 22.004], [1.961, 0.067, 19.565], [5.528, 5.339, 21.811], [3.932, 9.576, 16.323], [7.351, 1.347, 19.379], [0.503, 2.914, 18.379], [0.204, 7.99, 16.298], [3.778, 0.037, 23.758], [2.029, 2.807, 21.998], [0.277, 2.48, 23.81], [8.889, 10.474, 19.722], [5.524, 0.087, 21.8], [3.778, 7.731, 23.815], [7.284, 4.12, 20.136], [2.027, 8.057, 22.001], [6.976, 1.501, 16.598], [5.529, 6.586, 23.398], [7.038, 4.144, 16.122], [3.55, 3.18, 18.203], [5.525, 1.333, 23.388], [0.582, 5.116, 16.02], [3.782, 4.243, 20.085], [0.269, 0.039, 23.758], [5.682, 0.114, 19.528], [10.053, 1.114, 18.452], [2.29, 5.894, 19.848], [2.061, 2.021, 19.417], [7.379, 6.629, 19.598], [5.536, 4.066, 18.187], [7.274, 5.29, 23.775], [9.026, 6.587, 23.397], [3.774, 2.479, 23.817], [3.777, 3.923, 22.292], [2.024, 0.084, 21.805], [1.987, 2.389, 16.894], [3.777, 5.289, 23.767], [8.752, 9.128, 18.212], [10.242, 9.887, 16.94], [3.531, 6.929, 15.888], [4.101, 6.82, 19.926], [6.077, 10.418, 15.672], [4.042, 8.137, 18.121], [1.367, 6.71, 13.495], [8.519, 9.884, 15.295], [5.556, 6.604, 17.776], [4.973, 5.007, 14.124], [7.683, 7.332, 10.262], [8.89, 5.164, 15.403], [2.451, 4.974, 14.576], [5.203, 3.595, 12.199], [2.493, 0.65, 15.775], [1.873, 4.627, 18.342], [9.078, 3.698, 17.993], [6.014, 9.318, 17.926], [0.432, 0.452, 15.115], [7.378, 8.005, 13.666], [2.419, 8.949, 14.4]]}, "structure_after_r2SCAN": {"cell_angstrom": [10.5, 10.5, 29.0], "elements": "O O Si O O O O Si O O O Si O O O Si O Si Si O O O O O O O Si O Si Si O O O Si O O Si O Si O Si O O O O Si O O Si O Si O O O O Si O O Si O O Si Si O O Si Si O Si Si O O O Hf O Hf O Hf Hf Hf Hf Hf O O O O O Hf O O O O O O O Hf O Hf O Hf O Hf O O Hf O Hf O Hf O O O Hf O O O O Hf O O O O O Hf O Hf Hf O O O Hf O Hf O O O O Hf O Hf O O O O Lu O O Lu Lu O O O O O Nd Nd Nd Lu O O O O Nd O", "tags": "01110110011110011111010011011001010100000110011000001100011110110000110111122212122222121112121122212221112212111122212212121121121111112222212111111111111111111111", "positions_angstrom": [[8.967, 6.445, 8.223], [10.193, 8.696, 13.414], [1.794, 2.478, 11.596], [5.114, 6.744, 9.752], [9.405, 0.626, 8.109], [8.541, 5.544, 12.989], [9.314, 4.884, 10.386], [9.169, 3.607, 6.354], [5.308, 5.463, 5.395], [5.27, 8.091, 14.556], [9.108, 0.772, 13.18], [5.087, 0.031, 12.863], [1.577, 8.773, 11.806], [7.286, 8.563, 7.987], [1.901, 3.538, 7.636], [1.227, 8.04, 13.217], [9.491, 1.035, 10.641], [2.027, 4.318, 9.027], [8.774, 0.137, 9.5], [2.782, 9.536, 9.718], [4.008, 9.13, 7.476], [3.587, 4.775, 9.267], [6.119, 5.39, 7.828], [0.86, 5.498, 8.896], [4.032, 9.593, 12.063], [7.167, 0.388, 9.691], [3.455, 10.267, 8.471], [6.784, 5.069, 11.124], [2.64, 9.844, 11.287], [6.698, 5.622, 6.276], [3.082, 10.198, 5.314], [0.33, 2.571, 12.315], [2.336, 0.606, 7.647], [9.646, 10.084, 14.137], [7.866, 4.524, 5.929], [2.055, 6.868, 18.226], [9.377, 0.523, 6.482], [7.292, 7.122, 5.92], [1.704, 3.716, 6.033], [3.676, 7.601, 5.18], [1.979, 0.696, 6.053], [2.176, 0.907, 11.47], [5.867, 7.279, 12.159], [3.804, 6.419, 7.36], [4.608, 0.813, 8.994], [3.758, 8.025, 15.041], [5.941, 2.864, 9.946], [8.884, 2.026, 6.03], [8.414, 7.812, 8.897], [9.402, 3.874, 7.939], [4.685, 5.792, 8.551], [0.396, 0.261, 5.905], [1.68, 3.237, 10.171], [2.86, 3.277, 12.506], [2.661, 4.949, 5.47], [9.754, 5.168, 8.844], [0.123, 4.007, 5.672], [8.287, 3.07, 12.051], [9.401, 1.851, 12.025], [6.507, 9.984, 13.356], [9.27, 9.061, 9.506], [7.172, 8.71, 6.353], [8.32, 4.688, 11.645], [7.285, 6.598, 15.7], [8.358, 9.813, 5.984], [4.127, 9.036, 5.859], [3.829, 6.07, 5.777], [2.122, 2.226, 5.477], [6.321, 6.659, 10.817], [5.822, 1.298, 9.985], [5.762, 9.239, 5.687], [5.403, 1.157, 11.653], [4.389, 0.619, 14.24], [7.104, 2.449, 17.82], [1.741, 9.684, 17.494], [3.678, 8.67, 22.126], [0.177, 4.788, 23.606], [1.925, 0.833, 23.23], [5.334, 4.879, 15.972], [7.174, 3.426, 22.136], [5.534, 5.041, 19.543], [1.927, 6.085, 23.234], [8.916, 4.836, 21.655], [7.178, 7.233, 23.661], [8.914, -0.415, 21.643], [0.176, 7.231, 23.657], [3.691, 9.206, 19.734], [0.176, 3.422, 22.132], [7.127, 8.925, 20.088], [0.145, 5.884, 19.479], [3.702, 3.798, 16.232], [5.429, 7.555, 21.846], [4.634, 1.07, 18.244], [1.925, 4.835, 21.651], [8.951, 5.783, 17.55], [0.497, 6.034, 17.293], [7.174, 1.98, 23.659], [7.176, 8.671, 22.127], [8.923, 2.309, 21.843], [8.952, 4.759, 19.477], [8.925, 7.555, 21.843], [0.175, 8.67, 22.128], [7.171, -0.462, 23.601], [-0.041, 3.328, 20.022], [7.353, 7.196, 17.704], [0.177, 9.116, 20.025], [8.922, 0.835, 23.229], [5.424, 2.309, 21.845], [1.842, -0.392, 19.425], [5.428, 4.837, 21.653], [3.88, 9.184, 16.219], [7.283, 0.88, 19.239], [0.436, 2.43, 18.239], [0.124, 7.489, 16.114], [3.678, -0.464, 23.6], [1.928, 2.306, 21.84], [0.176, 1.979, 23.652], [8.804, 9.992, 19.565], [5.423, -0.414, 21.641], [3.677, 7.23, 23.657], [7.179, 3.632, 19.966], [1.926, 7.556, 21.842], [7.008, 1.108, 16.487], [5.428, 6.084, 23.239], [6.977, 3.76, 16.024], [3.471, 2.74, 18.031], [5.424, 0.831, 23.23], [0.517, 4.666, 15.789], [3.684, 3.774, 19.924], [0.168, -0.462, 23.599], [5.61, -0.325, 19.376], [10.036, 0.607, 18.34], [2.187, 5.409, 19.698], [2.017, 1.551, 19.274], [7.294, 6.142, 19.45], [5.428, 3.66, 18.022], [7.173, 4.789, 23.617], [8.925, 6.086, 23.239], [3.673, 1.978, 23.659], [3.676, 3.422, 22.134], [1.923, -0.417, 21.647], [1.932, 1.94, 16.774], [3.676, 4.788, 23.608], [8.68, 8.677, 18.03], [10.208, 9.393, 16.783], [3.455, 6.562, 15.672], [3.991, 6.36, 19.79], [5.994, 10.074, 15.629], [3.916, 7.727, 17.987], [1.363, 6.468, 13.266], [8.486, 9.528, 15.131], [5.457, 6.206, 17.632], [4.954, 4.718, 14.008], [7.68, 7.308, 10.251], [8.784, 4.827, 15.293], [2.402, 4.756, 14.424], [5.145, 3.524, 12.06], [2.456, 0.24, 15.661], [1.762, 4.15, 18.185], [9.018, 3.231, 17.873], [5.947, 8.907, 17.776], [0.382, 0.121, 15.037], [7.392, 7.752, 13.668], [2.407, 8.656, 14.263]]}, "notes_on_the_results": {"known_limit": "Where our DFT code holds a lanthanide's 4f shell in the core, it uses pslibrary's PAW files with an added f projector. That projector was set by agreement with VASP, so a repeat in VASP isn't wholly independent. "}, "run_times": ["melt and quench of 2 cells with the learned potential PET-MAD, 64 runs (164 atoms): 2,451 to 6,297 s each on 4 vCPUs (AMD EPYC, Intel Xeon).", "r²SCAN relaxation in our DFT code, 128 runs (164 atoms): 128 to 1,250 s each on 16 vCPUs (AMD EPYC, Intel Xeon).", "HSE06 single point in our DFT code, 4 runs (164 atoms): 422 to 1,020 s each on 16 vCPUs (AMD EPYC, Intel Xeon)."]}